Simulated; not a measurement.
{"formula": "CeOs2B2", "space_group": "Fddd", "property": "optical response and colour of a metal", "method": {"name": "r²SCAN", "program": "dft", "known_error": "In our tests on 21 metals, its reflectance near 633 nm missed the measured one by 4 percentage points in the median, but by 19 to 28 in copper, TiN and AuAl₂, and in an earlier test by 38 in VN."}, "notes": ["The spectrum is that of independent particles, without local fields or spin–orbit coupling. The free electrons' damping isn't calculated, but taken as 0.1 eV. The transitions between bands are smeared by 0.1 eV, and their lifetimes, which would smooth peaks and dips, are left out.", "A reflectance is a flat surface's at normal incidence, and the colour is that of its mirror reflection in daylight. They and ε are means over polarisations. The film is free-standing and has that mean ε, and the sunlight is AM1.5G. The sphere is far smaller than the wavelength, and a value for a range is a mean over photon energy.", "These are the figures of the magnetic order that is given, and can change much with that order. The plasma energy and colour can be far off if the moments are false. Correlation, which makes the electrons of a narrow f band heavier, is left out, so the real plasma energies are probably lower. r²SCAN misplaces the f levels of Ce, so the transitions from or to them are unreliable.", "The lowest plasmon is taken as the first energy at which ε₁ rises through zero with an ε₂ under 2, or under 5 if that zero is sharp. The strongest peak of energy loss can lie far higher. Over 8 eV ε₁ often grazes zero, so the plasmon can be many eV wide, and another zero could have counted. Its energy hasn't been tested against measurement.", "The remaining notes are on the crystal's structure and ground state.", "r²SCAN leaves the 4f electron of trivalent Ce at the Fermi level, which can make an insulator a metal. A partly filled 4f shell has several states in r²SCAN, and a calculation can end in one that is up to 0.1 eV per atom above the lowest.", "r²SCAN can give a metal moments that are too large, or that the real one lacks, and can choose the wrong order."], "caution": "The crystal's structure or ground state is in some doubt; see the notes after the results.", "structure": {"origin_choice": 2, "cell": {"a": 6.608, "b": 9.008, "c": 10.028}, "sites": [["Ce", "8a", 0.125, 0.125, 0.125], ["Os", "16g", 0.125, 0.125, 0.4872], ["B", "16f", 0.125, 0.4405, 0.125]], "relaxed_in": "r²SCAN", "starting_structure": "a calculated one from the Materials Project"}, "values": {"unscreened_plasma_energy_of_free_electrons_eV": 2.5, "least_unscreened_plasma_energy_over_polarisations_eV": 1.94, "polarisation_of_plasmon_and_onset": "along b", "lowest_plasmon_eV": 17.61, "interband_onset_eV": null, "reflectance_percent": {"450 nm": 50, "550 nm": 49, "633 nm": 52, "650 nm": 52}, "permittivity_at_633_nm": {"ε1": 5.6, "ε2": 22}, "interband_ε2": {"0.5 eV": 24, "0.75 eV": 26, "1 eV": 27, "1.25 eV": 26, "1.5 eV": 26, "2 eV": 21, "3 eV": 15, "5 eV": 9.1}, "colour_CIELAB": {"L*": 76, "a*": 1, "b*": 0, "C*": 1}, "sunlight_absorbed_by_an_opaque_piece_percent": 48, "daylight_through_a_10_nm_film_percent": 22, "width_of_hyperbolic_range_eV": 0.0, "absorption_of_a_small_sphere_in_water_um2_per_um3": {"400 to 700 nm": 12, "700 to 1350 nm": 4.0}, "mean_interband_ε2_from_800_to_2500_nm": 26}, "ground_state": {"method": "r²SCAN", "program": "dft", "energy_above_hull_meV_per_atom": 0, "magnetic_order": "ferromagnetic", "kind_of_order_is_decided_in_this_method": false}, "notes_on_the_results": {"notes": ["The free electrons' plasma energy is 2.50 eV (1.9 along a, 3.1 along b and 2.4 along c). The plasmon is given for light polarised along b, where the crystal conducts best. That polarisation's ε₁ first rises through zero at 0.56 eV, but with an ε₂ of 29 that is too damped to count as a plasmon. The lowest zero that is sharp, or has little loss, is the plasmon at 17.61 eV.", "For light polarised along b, the ε₂ of the transitions between bands is already over 1 at 0.3 eV, the lowest energy that is looked at, so no onset is given. A clear window, in which it stays under 1 just above the plasmon, is looked for only where the plasmon lies under 5 eV.", "At 633 nm, depending on the polarisation, it reflects 51% along a, 53% along b and 50% along c, a contrast of 3 points.", "The absorption of a small sphere of it in water has no strong, clear peak between 0.5 and 5 eV, but rises to 52 μm² per μm³ by 5 eV. The sphere's plasmon needs ε₁ near −3.5 and a small ε₂.", "From 5.38 eV to 7.37 eV, ε₁ is negative for one polarisation and positive for another, and that is the widest of several such stretches. But to count as hyperbolic it has to be larger in size than ε₂ in both, and no such range is 0.05 eV wide. Within that stretch it comes nearest at 5.76 eV, where ε is 2.2 + 7.8i along a, −1.5 + 9.0i along b and −0.83 + 11i along c.", "The remaining notes are on the crystal's structure and ground state.", "The magnetic order is undecided, since the lowest states are too close to rank with confidence."]}, "run_times": {"this_property": ["r²SCAN single point with independent-particle optics (10 atoms, 576 k-points, 90 empty bands, spin-polarised): 17 min on 16 vCPUs (AMD EPYC)."]}}